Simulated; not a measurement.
{"formula": "RbCuZrS3", "space_group": "Cmcm", "property": "each d shell's own U and V, and the gap and moments with them", "method": {"name": "linear response for U and V, starting from the crystal as relaxed in r²SCAN", "program": "dft", "settings": {"element": "Zr"}, "run_in": "PBEsol+U+V", "as_run": ["The DFT code calculated U and V by linear response in PBEsol, without spin and with no atom moved, and repeated that until they were self-consistent."], "by_quantity": ["band gap: PBEsol with its own U and V"], "in_general": "U, the repulsion within a d shell, and V, that with the ligands' p shells, come from their occupations' response to shifted levels, self-consistently in PBEsol, on the ground state's structure and magnetic order. A U belongs to its functional and orbitals, here the 2+ ions'. Gaps missed measured ones by 0.7 eV on average. A 3d oxide's valence top can be falsely O p, as in LiCoO₂. The DFT code calculates the states, their responses and each U and V. Our own scripts take means, gaps and orbitals' shares from its outputs, and the middle of any V that it gives only as a range.", "caveats": ["U and V are calculated, but the orbitals on which they act were chosen here partly for giving gaps nearer to some measured ones, perhaps including this crystal's."]}, "notes": ["The DFT code calculated U and V by linear response in PBEsol, without spin and with no atom moved, and repeated that until they were self-consistent.", "The d shell is full on Cu, which gets no U, since a full shell barely responds."], "values": {"mean_U_by_linear_response_in_eV": 3.08, "mean_V_to_the_ligands_by_linear_response_in_eV": 0.43, "band_gap_by_PBEsol+U+V_in_eV": 1.13, "largest_moment_of_an_atom_by_PBEsol+U+V_in_μB": 0, "d_share_of_the_valence-band_top_by_PBEsol+U+V_in_%": 37}, "structure": {"cell": {"a": 3.767, "b": 14.742, "c": 9.83}, "sites": [["Rb", "4c", 0, 0.2571, 0.25], ["Cu", "4c", 0, 0.5345, 0.25], ["Zr", "4a", 0, 0, 0], ["S", "4c", 0, 0.9416, 0.25], ["S", "8f", 0, 0.3841, 0.553]], "relaxed_in": "r²SCAN", "starting_structure": "a calculated one from the Alexandria database"}, "notes_on_the_results": {"notes": ["U: Zr 3.08 eV. V: Zr–S 0.43 eV at 2.60 Å.", "Raising the d levels of one Zr atom drives electrons out of its shell at 0.534 per eV with the potential held, and at 0.211 once the other electrons have responded. U is roughly the difference of those two rates' reciprocals.", "Occupations of the natural d orbitals, out of 1: Zr, 2.28 electrons, 0.33, 0.31, 0.21, 0.16, 0.13 of each spin.", "Band gap: U and V give 1.13 eV, the same U alone gives 1.03 eV, and plain PBEsol gives 0.57 eV.", "Within 0.3 eV of the k-mesh's band edges, the valence band is 61% S p and 37% Cu d, and the conduction band 79% Zr d and 7% S p. Here d is counted on the 2+ ions' orbitals."]}, "run_times": {"this_calculation": ["PBEsol+U+V self-consistent Hubbard parameters by DFPT with ground states and bands (12 atoms, 10 k-points, 10-point q-mesh): 88 s on 16 vCPUs (AMD EPYC)."]}}